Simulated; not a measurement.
{"formula": "FeNiGaAl", "space_group": "Pmmm", "property": "magnetic ground state among collinear orders", "method": {"name": "r²SCAN", "program": "dft", "known_error": "On metals of V to Ni other than oxides and halides in our tests, it told rightly whether a magnet has a net moment or is an antiferromagnet in 82 of 96, made strong magnets' net moments 14% too large on average, and gave moments to 13 of 22 that have no magnetic order. Its competing phases and elements may have used any of our builds. Put on one zero, their energies agreed within 0.13 meV per atom in nine of ten, but about one magnetic run in fifty ended in another state."}, "notes": ["The moments are spins alone, and a site's is that within a sphere whose radius is about 0.4 of its atom's shortest bond.", "r²SCAN puts the magnetic metals Cr, Fe and Co too low in energy beside many of their compounds, so one that has been made can seem unstable, most of all where that element is among its competing phases.", "Plain r²SCAN's moments in the antiferromagnetic metals that we tested were about right where the measured ones are large, but 1 to 2 μB too high where those are about 2 μB or less. Plain r²SCAN also gives moments, small or large, to many metals that have no magnetic order."], "caution": "Some of these results are doubtful; see the notes after them.", "structure": {"cell": {"a": 2.914, "b": 4.061, "c": 4.078}, "sites": [["Fe", "1a", 0, 0, 0], ["Ni", "1g", 0, 0.5, 0.5], ["Ga", "1f", 0.5, 0.5, 0], ["Al", "1d", 0.5, 0, 0.5]], "relaxed_in": "r²SCAN", "starting_structure": "a calculated one from the Alexandria database"}, "values": {"magnetic_order": "antiferromagnetic", "kind_of_order_is_decided_in_this_method": true, "net_moment_μB_per_formula_unit": 0.0, "site_moments_μB": {"Fe": [2.04, -2.04]}, "list_of_orders": [{"order": "the ground state's order (spins opposed in all of the Fe–Fe pairs at 2.82 Å and all at 4.16 Å)", "energy_meV_per_magnetic_atom": -123}, {"order": "parallel spins", "energy_meV_per_magnetic_atom": 0}, {"order": "spins opposed in all of the Fe–Fe pairs at 2.82 Å and none at 4.16 Å", "energy_meV_per_magnetic_atom": 0.3}, {"order": "spins opposed in none of the Fe–Fe pairs at 2.82 Å and all at 4.16 Å", "energy_meV_per_magnetic_atom": 7.5}]}, "ground_state": {"method": "r²SCAN", "program": "dft", "energy_above_hull_meV_per_atom": 61}, "notes_on_the_results": {"notes": ["By their coarse meshes of k-points, the list's energies can be several meV off.", "Spins are opposed in all of the Fe–Fe pairs at 2.91 Å and in all at 4.06 Å. The spins form alternating (111) layers, 2.0 Å apart.", "This is the lowest state found from 14 collinear starts. The list's distances and energies, per Fe, are from rougher runs with fewer k-points, on the structure relaxed from parallel spins. With the two compared states relaxed and with the full k-points, this state lies 162 meV per Fe below parallel spins. The list leaves out further states, from +29 up."]}}